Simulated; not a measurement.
{"formula": "Rb2Ba3Cu2Sb2S10", "space_group": "C2/m", "property": "refractive index and optical absorption", "method": {"name": "r²SCAN+rVV10 by independent particles, moved to HSE06's gap, without excitons, local fields, phonons or spin–orbit coupling", "program": "dft", "known_error": "In our tests on 54 crystals with direct gaps over 1.2 eV, it missed the refractive index measured below the gap by 3% on average, while Abbe numbers were about a quarter too high, and absorption near the edge was often only half the measured."}, "notes": ["Local fields, which are strong in a molecule or a molecular ion, would lower the index most along its bonds, and can halve the birefringence. If p, d or f levels of Sb form a band edge, spin–orbit coupling mixes them, which can brighten a weak or forbidden transition, though not one that parity forbids, and can shrink the spread between polarisations.", "The onsets share the error of HSE06's gap. In our tests on 80 compounds of Cu or Ag, HSE06 missed the measured gap by 0.35 eV on average, and was usually too narrow.", "Coordinates of k are in the reciprocal axes of the conventional cell.", "The remaining notes are on the crystal's structure and ground state.", "r²SCAN+rVV10 puts Cu's and Ag's filled d levels too high, so such a compound's gap is typically 0.6 to 1.1 eV too narrow, and can close."], "structure": {"cell": {"a": 15.878, "b": 7.344, "c": 9.257, "beta": 116}, "sites": [["Rb", "4i", 0.2895, 0, 0.066], ["Ba", "2a", 0, 0, 0], ["Ba", "4i", 0.1664, 0, 0.5098], ["Cu", "4h", 0, 0.2927, 0.5], ["Sb", "4i", 0.4331, 0, 0.7814], ["S", "4i", 0.3825, 0, 0.4919], ["S", "8j", 0.0653, 0.1464, 0.738], ["S", "8j", 0.1698, 0.2551, 0.2198]], "relaxed_in": "r²SCAN+rVV10", "starting_structure": "a calculated one from the Open Quantum Materials Database"}, "values": {"refractive_index_at_long_wavelengths": 2.38, "electronic_permittivity": 5.66, "refractive_index_at_589_nm": 2.57, "refractive_index_at_589_nm_by_polarisation": {"nearly perpendicular to the bc plane": 2.41, "at 5° from c": 2.58, "along b": 2.73}, "birefringence_at_long_wavelengths": 0.263, "birefringence_at_589_nm": 0.322, "abbe_number": null, "onset_of_direct_absorption_at_1_per_μm_eV": 2.39, "onset_above_band_gap_eV": 0.07, "onset_of_direct_absorption_at_10_per_μm_eV": 2.78, "direct_absorption_at_589_nm_per_μm": 0, "efficiency_of_an_ideal_solar_cell_0.5_μm_thick_by_direct_absorption_percent": 13.9}, "ground_state": {"method": "r²SCAN+rVV10", "program": "dft", "energy_above_hull_meV_per_atom": 0, "magnetic_order": "none"}, "notes_on_the_results": {"notes": ["Every transition is moved up by 0.80 eV, which makes the least direct gap 2.37 eV, as in HSE06. The band gap in HSE06 is 2.32 eV, and without phonons nothing is absorbed between the two.", "The transition across r²SCAN+rVV10's least direct gap, at a point near k = (0, 0.62, 0), is weak: its Kane energy 2|p|²/m is 0.18 eV, as a mean over polarisations. The first transition at that point whose mean Kane energy is 1 eV or more lies 2.22 eV higher.", "Some polarisation reaches 1 per μm at 2.37 eV, and at 2.57 eV all of them do, a spread of 0.20 eV. The first polarisation lies along a and the last perpendicular to the ab plane, 87° apart.", "Up to 9 eV, the mean ε₂, smoothed, has peaks of 1.8 at 2.9 eV, 7.5 at 7.1 eV and 7.5 at 7.8 eV.", "The mean index rises by 0.2020 from 656 to 486 nm, for an Abbe number of 7.8, which doesn't count, since the crystal absorbs at or near those wavelengths.", "Sunlight (AM1.5G) offers 8.7 mA/cm² above the band gap of 2.32 eV, of which a film 500 nm thick on a mirror, with no reflection at its front, absorbs 7.5 by direct transitions. With only the radiative loss of a perfect absorber with that gap, a film's efficiency would be 13.9%."]}, "run_times": {"this_property": ["HSE06 single point with band energies (19 atoms, 3×3×3 k-mesh, bands at 8 k-points): 50 s on 16 vCPUs (AMD EPYC).", "r²SCAN+rVV10 single point with independent-particle optics (19 atoms, 36 k-points, 103 empty bands): 9.7 min on 4 vCPUs (AMD EPYC).", "r²SCAN+rVV10 single point with independent-particle optics (19 atoms, 36 k-points, 1 k-point for the optics, 49 empty bands): 33 s on 16 vCPUs (AMD EPYC).", "Together these used 61 vCPU-minutes."]}}